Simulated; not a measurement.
{"material": "amorphous Ni₈₁P₁₉", "nominal_atomic_percent": {"Ni": 81.0, "P": 19.0}, "how_its_cells_were_made": "The learned potential PET-MAD-S 1.6 cooled 6 melts of about 100 atoms (starting temperature 1500 to 1800 K) at 17 to 20 K/ps, with its pressure corrected to DFT's, to 45% of their starting temperature, and then to 300 K in a few ps. VASP, in r²SCAN at one k-point, with collinear spin from a ferromagnetic start, then relaxed each glass's atoms and volume at 0 K. So fast a quench leaves more disorder than a real glass has, and the composition may really crystallise or unmix.", "cell": "Number 3 of 6. One cell's values scatter about the glass's.", "atoms_in_the_cell": {"Ni": 83, "P": 20}, "structure": {"method": "A learned potential's quench, relaxed in r²SCAN by VASP.", "cubic_cell_side_angstrom": 10.352, "positions_angstrom": {"Ni": [[8.39, 1.47, 0.53], [9.61, 2.52, 4.59], [10.08, 0.16, 7.06], [2.16, 6.82, 1.13], [4.4, 7.34, 5.05], [3.07, 2.73, 7.29], [0.87, 3.23, 2.8], [2.31, 4.28, 0.52], [3.3, 2.35, 9.66], [4.64, 5.18, 3.74], [0.05, 6.77, 2.89], [0.5, 8.77, 5.43], [3.02, 9.22, 1.82], [8.7, 8.63, 6.52], [2.28, 0.01, 6.17], [7.98, 6.17, 3.3], [7.3, 9.7, 0.03], [6.45, 5.53, 5.3], [3.51, 3.74, 5.26], [8.33, 5.7, 0.92], [4.74, 9.5, 6.35], [7.5, 4.29, 7.76], [4.2, 1.45, 5.64], [1.95, 5.13, 7.15], [6.39, 1.1, 4.53], [7.55, 10.3, 2.47], [8.32, 2.16, 6.72], [8.82, 6.2, 8.83], [0.36, 2.76, 0.57], [5.96, 3.29, 6.0], [1.18, 3.99, 5.13], [3.39, 3.15, 2.66], [9.51, 9.04, 3.35], [2.1, 1.92, 4.44], [6.54, 5.78, 9.55], [6.07, 5.56, 1.71], [4.79, 3.7, 0.67], [1.38, 9.11, 10.2], [0.64, 5.45, 9.42], [4.19, 5.92, 10.09], [5.39, 9.99, 1.45], [8.84, 3.51, 1.97], [9.16, 3.97, 9.63], [0.24, 6.98, 7.52], [9.59, 4.77, 4.04], [7.07, 3.78, 3.69], [9.97, 4.35, 7.2], [5.49, 9.73, 8.74], [1.22, 3.32, 8.75], [8.54, 6.16, 6.35], [7.16, 8.03, 1.96], [5.94, 1.37, 7.4], [2.27, 7.69, 3.78], [4.76, 7.45, 8.07], [0.77, 2.25, 6.64], [9.72, 1.77, 8.79], [1.6, 10.07, 3.54], [5.66, 7.91, 0.07], [2.48, 7.63, 6.47], [4.42, 5.32, 6.9], [4.48, 7.37, 2.22], [9.52, 8.83, 8.93], [6.12, 2.11, 2.14], [8.61, 0.31, 4.91], [5.29, 3.63, 8.57], [5.87, 1.45, 10.0], [4.06, 0.79, 3.28], [3.11, 9.17, 8.21], [1.62, 0.8, 8.63], [9.46, 9.48, 1.02], [2.33, 6.93, 8.86], [7.06, 3.65, 0.26], [3.61, 0.05, 10.15], [2.04, 5.27, 3.18], [6.53, 7.88, 5.88], [5.62, 9.19, 3.77], [0.21, 5.03, 1.38], [7.88, 0.14, 8.17], [0.65, 6.27, 5.29], [2.03, 1.27, 1.53], [10.18, 7.22, 0.42], [7.19, 8.05, 8.35], [10.04, 1.06, 2.51]], "P": [[0.39, 0.68, 5.03], [2.83, 5.82, 5.18], [4.19, 1.58, 1.19], [3.22, 4.46, 8.77], [3.76, 5.29, 1.8], [8.09, 1.84, 3.16], [6.07, 7.02, 3.66], [3.5, 9.37, 4.51], [7.54, 2.32, 8.86], [0.92, 8.54, 2.03], [0.28, 0.69, 0.13], [8.19, 4.04, 5.63], [6.94, 10.03, 6.22], [6.41, 6.21, 7.4], [8.08, 7.67, 10.33], [3.89, 0.84, 7.97], [5.06, 2.83, 4.06], [9.22, 7.4, 4.7], [1.04, 8.95, 7.73], [3.55, 8.17, 10.22]]}}, "density": {"method": "The volume that VASP's r²SCAN gave after the learned potential's quench.", "known_error": "Against 31 measured amorphous metals it was 3% high on average, and its root-mean-square error in a change was 9%.", "g_per_cm3": 8.22}}